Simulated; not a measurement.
{"formula": "Y3Au", "space_group": "Cmcm", "property": "relaxed structure and formation energy", "method": {"name": "r²SCAN", "program": "our DFT code", "known_error": "On alloys and other crystals with few anions or none in our tests, it missed measured formation enthalpies by 0.05 eV per atom and volumes by 1.5% on average. Its competing phases and elements may have used any of our builds. Put on one zero, their energies agreed within 0.13 meV per atom in nine of ten, but about one magnetic run in fifty ended in another state."}, "notes": ["A learned potential took the relaxation's first steps, and DFT finished it. No distortion of lower symmetry was looked for, except any that an order of spins or orbitals brings, so the crystal may be unstable against one.", "The values with spin–orbit coupling rest on a further run, with no atom moved and the spins started along c. All the others leave it out. In our tests on six compounds, our DFT code and VASP differed by 0.01 eV per atom on average in the coupling's effect on the formation energy.", "The hull is built from a list of measured and predicted phases of these elements, in the same method. Most of those were relaxed by a learned potential and then loosely by DFT, which in a few left the potential's cell as it was.", "In our tests the cohesive energies of 22 transition metals missed by 0.4 eV per atom on average, and a compound carries its elements' errors in proportion.", "The states at the Fermi level are averaged over about 0.1 eV.", "A label such as Y1 counts that element's sites, in the structure's order.", "The formation energy is relative to hcp Y (ferromagnetic in r²SCAN, unlike the real metal; the moments lower that metal by about 40 meV per Y atom) and fcc Au.", "r²SCAN can give a metal moments that are too large, or that the real one lacks, and can choose the wrong order."], "values": {"formation_energy_eV_per_atom": -0.488, "energy_above_hull_meV_per_atom": 44, "cohesive_energy_eV_per_atom": 4.43, "band_gap_eV": 0.0, "states_at_fermi_level_per_eV_per_atom": 0.85, "unenhanced_sommerfeld_coefficient_mJ_per_K2_per_mol_of_atoms": 2.01, "density_g_per_cm3": 6.66, "volume_Å3_per_atom": 28.91, "magnetic_order": "ferromagnetic", "kind_of_order_is_decided_in_this_method": true, "net_moment_μB_per_formula_unit": 1.42, "formation_energy_with_spin_orbit_eV_per_atom": -0.513, "band_gap_with_spin_orbit_eV": 0.0, "states_at_fermi_level_with_spin_orbit_per_eV_per_atom": 0.87, "dimensions_of_bonding": 3, "is_polar": false, "nearest_neighbours_Å": {"Y–Au": 2.97}, "neighbours": {"Y1": "2 Au at 3.00 Å (78° apart) and 10 Y (4 at 3.67, 4 at 3.71 and 2 at 3.76 Å)", "Y2": "3 Au (2 at 2.97 and 1 at 3.38 Å, the nearest two 79° apart) and 10 Y at 3.60 to 3.76 Å", "Au": "8 Y (4 at 2.97, 2 at 3.00 and 2 at 3.38 Å)"}, "shortest_distances_of_other_pairs_Å": {"Au–Au": 3.76}, "lowest_mixture_of_other_formulas": [{"formula": "Y2Au", "space_group": "Pnma", "share_of_atoms": 0.75, "formation_energy_eV_per_atom": -0.709, "structure_is_from": "the Materials Project"}, {"formula": "Y", "share_of_atoms": 0.25}], "energy_above_that_mixture_meV_per_atom": 44}, "structure": {"cell": {"a": 3.763, "b": 12.571, "c": 9.78}, "sites": [["Y", "4c", 0, 0.0697, 0.25], ["Y", "8f", 0, 0.3625, 0.0605], ["Au", "4c", 0, 0.7551, 0.25]], "relaxed_in": "r²SCAN", "before_relaxation": {"source": "a calculated one from the Alexandria database", "space_group": "Cmcm", "cell": {"a": 3.722, "b": 12.628, "c": 9.667}, "sites": [["Y", "4c", 0, 0.0593, 0.25], ["Y", "8f", 0, 0.366, 0.0572], ["Au", "4c", 0, 0.7525, 0.25]]}}, "notes_on_the_results": {"notes": ["Another structure of this formula, one from Alexandria in space group Pnma, lies 20 meV per atom below the crystal. That structure has a formation energy of −0.508 eV per atom and 29.0 Å³ per atom, and is listed with 16 atoms in its primitive cell. On its own mesh of k-points, that structure's gap is zero in r²SCAN."]}, "run_times": {"relaxation_and_ground_state": ["The learned potential PET-MAD, first guess at the structure, which DFT may not use (8 atoms): 11 s on 4 vCPUs (AMD EPYC).", "Our DFT code, r²SCAN single point, 8 runs (8 atoms): from 20 s (180 k-points, light settings) to 81 s (180 k-points, spin-polarised, light settings) on 4 vCPUs (Intel Xeon), summing to 6.2 min.", "Our DFT code, r²SCAN single point, 11 runs (spin-polarised): from 12 s (16 atoms, 90 k-points, light settings) to 2.1 min (16 atoms, 216 k-points) on 16 vCPUs, summing to 9.6 min.", "Our DFT code, r²SCAN relaxation, 3 runs (spin-polarised): from 30 s (8 atoms, 160 k-points, 6 steps) to 65 s (16 atoms, 80 k-points, 7 steps) on 16 vCPUs (Intel Xeon), summing to 2.4 min.", "Our DFT code, r²SCAN single point with band energies (8 atoms, 432 k-points, bands at 168 k-points, spin-polarised): 19 s on 16 vCPUs (AMD EPYC).", "Our DFT code, r²SCAN single point with density of states (8 atoms, 96 k-points, 768-point k-mesh for the density of states, spin-polarised): 25 s on 16 vCPUs (Intel Xeon).", "Our DFT code, r²SCAN+SOC single point with density of states (8 atoms, 96 k-points, 768-point k-mesh for the density of states): 71 s on 16 vCPUs (Intel Xeon).", "Together these used 4.1 vCPU-hours."]}}